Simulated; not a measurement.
{"formula": "(NH4)6Sb4(SO4)3F12", "space_group": "P3", "property": "the electronic and static permittivities, Born charges and optical vibrations at Γ", "method": {"name": "the dielectric response, starting from the crystal as relaxed in r²SCAN+D3", "program": "our DFT code", "run_in": "r²SCAN+D3", "as_run": ["Our DFT code calculated the response to a field and the vibrations at Γ by perturbation theory in r²SCAN+D3, for the relaxed crystal."], "by_quantity": ["birefringence: r²SCAN+D3, of the electrons alone, at long wavelengths; in size", "refractive index: r²SCAN+D3, of the electrons alone, at long wavelengths"], "in_general": "Perturbation theory gives the electronic permittivity and, except in most magnets, the Born charges. Where it can't take the ground state's functional, another stands in. Harmonic vibrations give the ions' part. Against measurements, r²SCAN's electronic permittivity was typically 5% off (HSE06's 2%), at worst 31% high or 66% low, and the top frequency 3%. Across 120 crystals, r²SCAN's static permittivity was typically 4% off below 20, and 21% above. Our DFT code gives the electrons' response and force constants. A repeat uses VASP. Our own scripts take slopes where runs give only forces or Berry phases, impose symmetry and sum rules, find the modes, and apply Gonze and Lee's formulas."}, "notes": ["Our DFT code calculated the response to a field and the vibrations at Γ by perturbation theory in r²SCAN+D3, for the relaxed crystal."], "structure": {"cell": {"a": 16.867, "c": 7.437}, "sites": [["N", "3d", 0.0212, 0.2656, 0], ["N", "3d", 0.0566, 0.4894, 0.7046], ["N", "3d", 0.1341, 0.7409, 0.4781], ["N", "3d", 0.266, 0.2345, 0.7819], ["N", "3d", 0.3884, 0.1195, 0.354], ["N", "3d", 0.4592, 0.3929, 0.1517], ["H", "3d", 0.0018, 0.5623, 0.169], ["H", "3d", -0.0227, 0.2038, 0.059], ["H", "3d", 0.0282, 0.794, 0.7589], ["H", "3d", 0.0419, 0.2547, 0.8771], ["H", "3d", 0.0429, 0.4799, 0.5685], ["H", "3d", 0.1174, 0.6834, 0.4038], ["H", "3d", 0.0772, 0.5553, 0.7419], ["H", "3d", 0.0778, 0.2995, 0.0802], ["H", "3d", 0.1061, 0.4732, 0.735], ["H", "3d", 0.0913, 0.7659, 0.4469], ["H", "3d", 0.2002, 0.7886, 0.4474], ["H", "3d", 0.1302, 0.7255, 0.6115], ["H", "3d", 0.2585, 0.1732, 0.7399], ["H", "3d", 0.2807, 0.2435, 0.9174], ["H", "3d", 0.3139, 0.0102, 0.9858], ["H", "3d", 0.3183, 0.286, 0.7087], ["H", "3d", 0.3324, 0.1186, 0.2988], ["H", "3d", 0.3911, 0.0619, 0.3189], ["H", "3d", 0.4033, 0.3291, 0.172], ["H", "3d", 0.3844, 0.1213, 0.4911], ["H", "3d", 0.4473, 0.1757, 0.3116], ["H", "3d", 0.4481, 0.0021, 0.7715], ["H", "3d", 0.5092, 0.4066, 0.2453], ["H", "3d", 0.4837, 0.3978, 0.0237], ["Sb", "1a", 0, 0, 0.0046], ["Sb", "1b", "1/3", "2/3", 0.4807], ["Sb", "1c", "2/3", "1/3", 0.3907], ["Sb", "3d", 0.0199, 0.1541, 0.5058], ["Sb", "3d", 0.2251, 0.7316, 0.9781], ["Sb", "3d", 0.5007, 0.2012, 0.8701], ["S", "3d", 0.121, 0.5129, 0.2522], ["S", "3d", 0.1966, 0.1767, 0.2328], ["S", "3d", 0.4956, 0.3639, 0.605], ["O", "3d", 0.0172, 0.8192, 0.4204], ["O", "3d", 0.043, 0.881, 0.1182], ["O", "3d", 0.0322, 0.4494, 0.3326], ["O", "3d", 0.1272, 0.483, 0.0662], ["O", "3d", 0.1306, 0.6057, 0.2402], ["O", "3d", 0.2026, 0.0908, 0.2399], ["O", "3d", 0.1963, 0.5168, 0.3621], ["O", "3d", 0.2826, 0.2518, 0.1643], ["O", "3d", 0.4147, 0.37, 0.5566], ["O", "3d", 0.4713, 0.2656, 0.6122], ["O", "3d", 0.5296, 0.4047, 0.7866], ["O", "3d", 0.5698, 0.412, 0.4709], ["F", "3d", 0.0559, 0.2663, 0.3761], ["F", "3d", 0.1026, 0.6624, 0.859], ["F", "3d", 0.1035, 0.0334, 0.839], ["F", "3d", 0.1019, 0.236, 0.6975], ["F", "3d", 0.1695, 0.7873, 0.1157], ["F", "3d", 0.1804, 0.4287, 0.785], ["F", "3d", 0.2366, 0.6558, 0.6462], ["F", "3d", 0.2482, 0.0734, 0.6199], ["F", "3d", 0.3958, 0.2047, 0.9709], ["F", "3d", 0.4166, 0.0993, 0.719], ["F", "3d", 0.4633, 0.0975, 0.0394], ["F", "3d", 0.5608, 0.2755, 0.2257]], "relaxed_in": "r²SCAN+D3", "starting_structure": "one from the Crystallography Open Database (Waskowska and Lis, Acta Crystallographica C (39,1983-), 1988), to which we added H by geometry, and in which we moved one misplaced Sb site"}, "values": {"electronic_permittivity": 2.55, "static_permittivity": 8.1, "refractive_index": 1.598, "birefringence": 0.008, "lowest_optical_vibration_at_Γ_in_cm⁻¹": 26, "highest_vibration_at_Γ_without_the_longitudinal_shift_in_cm⁻¹": 3489, "highest_vibration_at_Γ_with_the_longitudinal_shift_in_cm⁻¹": 3489}, "notes_on_the_results": {"notes": ["Electronic permittivity ε∞, with the ions held: 2.54 in the plane of a and b and 2.57 along c, with a mean of 2.55. Well below the gap and above the vibrations, the mean gives a refractive index of 1.598, and the birefringence is 0.008, with the higher index for a field along c.", "Born charges in e, as means over directions, with their range over an element's sites: N −0.69 to −0.57, H +0.41 to +0.59, Sb +3.45 to +3.70, S +3.55 to +3.63, O −1.70 to −1.52, F −1.24 to −1.02.", "Static permittivity, with the ions free and the cell held: 8.20 in the plane of a and b and 7.79 along c, with a mean of 8.06. Of the 5.51 that the ions add to the mean, 0.27 comes from the vibration at 153 cm⁻¹ (kinetic energy 31% F, 29% N, 15% O and 11% H). The lowest vibration that adds 0.1 or more is at 68 cm⁻¹ (40% F, 25% O, 19% Sb and 10% S), and adds 0.15. The polar vibrations' mean frequency, weighted by what each adds and taken over inverse squares, is 127 cm⁻¹. That leaves out those under 43 cm⁻¹, which together add only 0.10.", "Optical vibrations at Γ, without the longitudinal shift, run from 26 to 3489 cm⁻¹, and number 546. The lowest one's kinetic energy is 47% Sb, 26% F and 14% O, and the highest one's 93% H. With the field that a long polar wave brings, the highest frequency in any direction is 3489 cm⁻¹."]}, "run_times": {"this_calculation": ["Our DFT code, r²SCAN+D3 DFPT Γ-point phonons, permittivity and Born charges with their ground state (183 atoms, 9 k-points, further k-points of its own for the field's response): 2.7 h on 16 vCPUs (Intel Xeon)."]}}